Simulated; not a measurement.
{"formula": "TiPd2Au2", "space_group": "P2_1/m", "property": "orbital make-up of the electronic states", "method": {"name": "r²SCAN, with Löwdin's projections of the states", "program": "our DFT code", "known_error": "In our tests on 61 crystals, our DFT code and VASP agreed within 0.05 eV on a centre and 1 point on a share nine times in ten, but another choice of orbitals often changes a share by 10 to 60% of itself, and typically moves a centre by 0.1 eV, or by 0.3 for an early metal's d and 0.7 for a metal's p."}, "notes": ["Our DFT code projects the states on free atoms' orbitals, made orthogonal by Löwdin's method, and our own script averages over energy, so counts and shares are approximate.", "A shell's centre is the mean energy of the middle 80% of its filled states, over all its element's atoms, and its marks are the means around their 10% and 90% points. Its count includes its share of the bonds, so a formally empty shell has one too.", "Energies are from the Fermi level, and states are counted down to −12 eV, or −17 for Ti 3d. A shell may have gaps between its marks, so its centre is a mean and needn't be a level. Weight in a distant band can pull a mark far out, and the centre too.", "Densities of states are of both spins, and are converged to about 5%, except beside narrow peaks and in dips. Those at the Fermi level are averaged over about 0.1 eV, so beside a steep edge they take in its tail.", "The rest of the states lies in shells that aren't named, such as most elements' outer s, or in no orbital, as between the atoms. Most metals' empty p shells aren't projected on, so their neighbours' counts and shares take in part of that weight.", "These states are calculated without spin–orbit coupling, which would split Au 5d."], "values": {"filled_shells": {"Ti 3d": {"electrons_per_atom": 2.7, "centre_eV": -2.23, "lower_mark_eV": -5.6, "upper_mark_eV": -0.2}, "Pd 4d": {"electrons_per_atom": 9.3, "centre_eV": -2.91, "lower_mark_eV": -5.3, "upper_mark_eV": -1.3}, "Au 5d": {"electrons_per_atom": 9.6, "centre_eV": -4.79, "lower_mark_eV": -6.3, "upper_mark_eV": -2.3}}, "states_at_the_fermi_level_per_eV_per_atom": 0.59, "mean_states_per_eV_per_atom_in_ranges_from_the_fermi_level": {"−1.5 to 0 eV": 0.75, "−0.3 to 0 eV": 0.51, "0 to 0.3 eV": 0.61, "0 to 1.5 eV": 0.87}, "shares_at_the_fermi_level_percent": {"Ti 3d": 47, "Pd 4d": 17, "Au 5d": 7, "the rest": 29}, "states_at_the_fermi_level_per_eV_per_atom_of_its_element": {"Ti 3d": 1.38, "Pd 4d": 0.26, "Au 5d": 0.11}}, "structure": {"cell": {"a": 4.923, "b": 4.624, "c": 7.374, "beta": 108.49}, "sites": [["Ti", "2e", 0.0697, 0.25, 0.3064], ["Pd", "2e", 0.666, 0.25, 0.5042], ["Pd", "2e", 0.8661, 0.25, 0.9063], ["Au", "2e", 0.2507, 0.25, 0.6967], ["Au", "2e", 0.4605, 0.25, 0.1094]], "relaxed_in": "r²SCAN", "starting_structure": "a calculated one from the Alexandria database"}, "ground_state": {"method": "r²SCAN", "program": "our DFT code", "energy_above_hull_meV_per_atom": 36, "magnetic_order": "none"}, "notes_on_the_results": {"notes": ["Within 1.5 eV of the Fermi level the density of states, per eV and atom and averaged over about 0.1 eV, is highest (1.75) at +1.40 eV. Within 1.5 eV of the Fermi level it is lowest (0.39) at +0.50 eV.", "The remaining notes are on the crystal's structure and ground state.", "The crystal lies 36 meV per atom above another structure of this formula, one built by analogy with a form of TaPd₂Au₂, in space group C2/m."]}, "run_times": {"this_property": ["Our DFT code, r²SCAN single point with density of states (10 atoms, 320 k-points, 1,960-point k-mesh for the density of states): 74 s on 16 vCPUs (Intel Xeon)."]}}